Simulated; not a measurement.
{"formula": "CsCrCl3", "space_group": "C2/c", "property": "electronic permittivity and Born charges", "method": {"name": "HSE06 perturbation theory, with the ions held, on the structure from r²SCAN+U+rVV10 (U = 1 eV on Cr), in its magnetic order and averaged over that order's domains", "program": "dft", "known_error": "In our tests of HSE06 on 15 magnetic insulators, beside four in which it gave no value or didn't finish, the electronic permittivity was typically 6% from the measured one, and no crystal's mean error was much over 10%, except in two compounds of Eu, whose values were 20 and 51% too high."}, "notes": ["The indices and the reflectance, at normal incidence, hold well below the gap and above the vibrations, and the polarisability is by Clausius and Mossotti's relation. A single permittivity is a mean over directions, and the single index and the reflectance follow from the mean electronic permittivity. The principal indices are listed lowest first, and the birefringence is their spread.", "Tensors have x along a and y in the plane of a and b, and a Born tensor is that of the atom at its site's listed position, with a row for each direction of the field. An element's sites are numbered in the structure's order.", "The structure's stability wasn't tested in HSE06.", "The remaining notes are on the crystal's structure and ground state.", "In our tests on five chlorides and bromides, the gap in r²SCAN with a U was up to 1.5 eV too narrow.", "r²SCAN+U+rVV10 can choose the wrong magnetic order, or give one to a crystal that really has none.", "With a U, an order of the d orbitals can distort a crystal far more than it really does."], "structure": {"cell": {"a": 7.249, "b": 12.278, "c": 6.157, "beta": 92.73}, "sites": [["Cs", "4e", 0, 0.3366, 0.25], ["Cr", "4a", 0, 0, 0], ["Cl", "4e", 0, 0.8464, 0.25], ["Cl", "8f", 0.2431, 0.0841, 0.218]], "relaxed_in": "r²SCAN+U+rVV10 (U = 1 eV on Cr)", "starting_structure": "a calculated one from the Materials Project"}, "values": {"electronic_permittivity": 2.96, "refractive_index": 1.72, "principal_refractive_indices": [1.691, 1.7, 1.766], "birefringence": 0.075, "reflectance_below_the_gap": 0.07, "electronic_polarisability_Å3_per_formula_unit": 12.9, "electronic_permittivity_tensor": [[2.89, 0, 0], [0, 2.86, 0], [0, 0, 3.12]], "born_charges_e": [{"site": "Cs", "mean": 1.39, "tensor": [[1.45, 0, -0.05], [0, 1.46, 0], [-0.05, 0, 1.27]]}, {"site": "Cr", "mean": 1.83, "tensor": [[1.62, 0.14, 0.07], [0.14, 1.52, -0.02], [0.03, -0.02, 2.35]]}, {"site": "Cl1", "mean": -0.99, "tensor": [[-0.65, 0, 0.07], [0, -1.14, 0], [0.11, 0, -1.18]]}, {"site": "Cl2", "mean": -1.12, "tensor": [[-1.21, -0.24, -0.04], [-0.24, -0.92, -0.06], [-0.04, -0.09, -1.22]]}]}, "ground_state": {"method": "r²SCAN+U+rVV10", "program": "dft", "energy_above_hull_meV_per_atom": 0, "magnetic_order": "antiferromagnetic"}, "notes_on_the_results": {"notes": ["The remaining notes are on the crystal's structure and ground state.", "The crystal's relaxation began in space group C2/m with 10 atoms in the primitive cell, and didn't keep that symmetry."]}, "run_times": {"this_property": ["HSE06 single point (20 atoms, 8 k-points, spin-polarised): 10 min on 16 vCPUs (AMD EPYC).", "HSE06 DFPT permittivity and Born charges with their ground state (20 atoms, 8 k-points, further k-points of its own for the field's response, spin-polarised): 9.6 min on 32 vCPUs (AMD EPYC).", "Together these used 7.9 vCPU-hours."]}}